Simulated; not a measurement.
{"material": "amorphous SiO₂/largely crystalline HfO₂ with an oxide layer of 50% Li and 50% U", "family": "dipole layers between amorphous silica and largely crystalline hafnia", "design": {"dopant": "Li", "codopant": "U", "share": 50}, "added_cations_1e14_per_cm2": {"Li": 3.63, "U": 3.63}, "method": "Learned potentials made this structure. NEP89 quenched the two films, and PET-MAD relaxed them, and then, with every mass set to 25 u, melted the middle of the stack at 5000 K, held it at 3200 K for 4.5 ps, cooled it to 1400 K in 9 ps and then to 100 K, and relaxed it. r²SCAN at 500 eV (PAW, Γ point, dipole correction) then relaxed it for up to 12 steps, towards 0.12 eV/Å. Atoms tagged 0 stayed where the potentials put them, and those tagged 2 moved as one body. The undoped stacks' and crystalline oxides' values were calculated beforehand in the DFT code, with the same PAW files. A threshold shift is the vacuum step of a blank, which is the same stack with a layer of HfO₂, less this stack's.", "check_against_measurements": "This method missed its check: for six elements, differences between mean shifts were 0.32 V off, where 0.25 was allowed and predicting no change gives 0.44. That supports a large change's direction, and not its size. The other quantities are unchecked. No measured shift was compared for Li. No measured shift was compared for U.", "limits": "There is no silicon channel, gate metal or fixed charge, and the layer was put at the interface by hand. The potentials have no explicit long-range electrostatics. PET-MAD's energies favour large dipoles more than r²SCAN's do, so it probably exaggerates differences between layers. The slab's free faces can set its gap. The melt's height is fixed by an assumed volume for each oxide, which the added thickness mostly repeats.", "note": "This is one small glass. Its step scatters from glass to glass by 0.6 to 1.2 V, depending on the layer, so only the mean of many is a prediction. A state's shares are as the DFT code divides it among the atoms, and another division would give other shares.", "zero_of_the_shifts": "The blank only adds HfO₂ to HfO₂, which should shift nothing, yet its vacuum step lies 0.26 ± 0.05 V from that of the stack with no layer, for an unknown cause. So the zero of these shifts is unsure by about that much, and those from the blank were mostly more negative than the measured ones.", "threshold_shift_of_all_cells_V": {"mean": -0.603, "standard_error": 0.077, "cells": 122, "mean_from_the_stack_with_no_layer": -0.338}, "r2SCAN": {"vacuum_step_hafnia_less_silica_eV": -1.127, "slab_gap_eV": 1.562, "highest_filled_state_shares": {"O": 0.95, "Si": 0.0, "Hf": 0.05, "Li": 0.0, "U": 0.0}, "lowest_empty_state_shares": {"O": 0.08, "Si": 0.0, "Hf": 0.0, "Li": 0.0, "U": 0.91}, "threshold_shift_V": -0.553, "largest_force_left_eV_per_angstrom": 0.837, "dopants": {"Li": {"effective_coordination_number": 3.33, "oxygen_bond_angstrom": 1.983, "share_of_its_oxygens_on_Si": 0.31, "share_of_its_oxygens_on_Hf": 0.92}, "U": {"effective_coordination_number": 4.4, "oxygen_bond_angstrom": 2.003, "share_of_its_oxygens_on_Si": 0.25, "share_of_its_oxygens_on_Hf": 0.7}}, "Si_O_Si_bridges": 40, "oxygens_on_one_Si": 16, "O_O_bonds": 0}, "structure_from_the_learned_potentials": {"cell_angstrom": [10.5, 10.5, 29.0], "elements": "O O Si O O Si O Si Si O O O Si O O O O O O O O O O Si O O O O O Si Si O Si Si O O O O Si O O O O Si Si O Si Si Si O O Si Si O Si O O O Si O O O Si O Si O O Si O O O Si O O Hf O O O Hf O Hf O O O O O O Hf O O Hf O O O O O Hf O Hf O Hf O Hf O Hf Hf O Hf Hf Hf O Hf O O Hf O O Hf O Hf O Hf O O O O O O O O Hf Hf O Hf O O O O Hf O Hf O O O O Li O O O O O O O U U O U O O Li Li O O O U Li", "tags": "1011100100000111101111000110011001011110001000101000001011010010000110101212212112111221121111211222112222122221212121221122122111121112222112121111111111111111111111", "positions_angstrom": [[6.711, 7.551, 15.117], [4.267, 9.809, 8.739], [2.5, 2.805, 10.453], [1.724, 8.014, 12.288], [1.302, 2.779, 11.548], [1.011, 0.326, 6.691], [6.202, 9.382, 6.818], [7.228, 0.123, 12.059], [4.406, 6.244, 7.16], [1.91, 1.123, 5.59], [3.037, 5.492, 7.551], [6.726, 3.792, 5.13], [10.164, 8.204, 6.579], [1.178, 6.767, 9.967], [0.45, 9.557, 18.261], [4.203, 2.043, 13.924], [8.589, 3.353, 11.476], [7.624, 4.59, 7.549], [2.204, 9.247, 10.215], [7.001, 1.291, 10.943], [3.859, 3.352, 11.153], [2.791, 1.294, 9.926], [8.337, 10.475, 7.809], [10.288, 6.881, 9.12], [7.386, 8.302, 8.857], [1.985, 3.833, 9.302], [6.392, 6.908, 10.881], [5.408, 3.419, 7.412], [9.9, 5.67, 8.114], [4.52, 0.469, 13.817], [7.764, 3.407, 16.14], [10.489, 1.35, 7.397], [3.357, 1.663, 6.117], [2.205, 7.737, 10.761], [8.288, 2.269, 6.477], [3.706, 7.107, 10.73], [3.19, 10.291, 13.052], [4.713, 5.861, 12.849], [7.633, 7.872, 10.388], [9.252, 4.658, 5.627], [2.946, 2.609, 7.398], [0.332, 9.541, 5.966], [4.711, 10.201, 15.268], [2.288, 4.052, 7.726], [7.985, 3.82, 6.158], [8.599, 2.178, 9.113], [7.688, 2.632, 10.361], [4.647, 9.438, 7.198], [2.81, 10.348, 9.233], [0.233, 6.815, 5.944], [1.908, 10.267, 7.916], [6.268, 4.406, 8.402], [8.918, 1.454, 7.715], [4.84, 5.424, 5.794], [5.003, 6.992, 11.713], [10.433, 8.205, 8.193], [8.526, 0.402, 12.974], [6.56, 3.714, 9.824], [7.622, 9.087, 7.472], [9.085, 7.102, 10.246], [4.16, 0.255, 6.344], [5.475, 5.844, 8.369], [1.073, 3.466, 12.995], [4.175, 7.852, 6.95], [10.364, 5.351, 6.582], [8.543, 8.26, 6.419], [1.026, 4.237, 6.725], [2.043, 9.182, 13.364], [0.686, 9.845, 13.99], [4.233, 2.712, 5.2], [5.877, 0.213, 12.96], [5.255, 3.833, 5.816], [5.602, 1.906, 18.15], [6.802, 0.751, 23.809], [9.721, 0.754, 18.349], [6.805, 4.251, 23.819], [1.55, 0.749, 23.81], [5.476, 9.514, 18.257], [2.846, 9.492, 23.441], [2.197, 0.341, 16.096], [6.987, 9.504, 19.68], [9.572, 2.499, 22.05], [5.693, 7.787, 20.183], [0.032, 7.861, 16.384], [2.63, 8.259, 14.625], [9.243, 7.751, 23.862], [6.85, 5.998, 21.858], [1.79, 2.579, 19.661], [8.132, 4.222, 19.853], [6.846, 9.501, 21.852], [4.036, 0.511, 17.46], [0.413, 0.718, 20.141], [0.33, 7.981, 20.214], [0.309, 6.016, 18.378], [6.851, 2.507, 21.856], [4.359, 7.44, 16.488], [9.704, 1.0, 14.41], [1.598, 5.995, 21.858], [2.848, 2.495, 23.443], [6.802, 7.752, 23.811], [4.404, 7.766, 18.567], [0.396, 4.084, 20.235], [8.098, 9.498, 23.436], [4.318, 9.494, 22.05], [0.184, 0.749, 22.336], [8.099, 2.497, 23.44], [2.897, 0.785, 19.18], [8.099, 5.998, 23.443], [2.847, 5.993, 23.445], [0.184, 7.748, 22.337], [3.992, 7.745, 23.868], [1.843, 9.45, 19.753], [3.996, 4.243, 23.87], [8.443, 4.778, 15.528], [5.433, 7.745, 22.34], [8.168, 1.001, 19.651], [4.321, 5.995, 22.057], [4.39, 4.054, 17.298], [1.55, 7.745, 23.813], [0.187, 4.248, 22.34], [5.766, 0.707, 20.315], [9.621, 7.693, 18.626], [9.243, 0.745, 23.861], [9.57, 9.499, 22.044], [5.353, 5.937, 18.351], [3.991, 0.74, 23.863], [1.601, 2.505, 21.856], [8.167, 6.258, 12.996], [0.358, 2.547, 18.196], [3.048, 3.841, 18.906], [6.934, 5.994, 19.666], [5.438, 4.247, 22.344], [2.941, 7.76, 19.871], [4.422, 3.814, 12.957], [8.461, 9.488, 18.258], [4.323, 2.498, 22.056], [1.597, 9.496, 21.854], [9.246, 4.246, 23.863], [5.432, 0.745, 22.338], [5.649, 4.137, 20.193], [9.758, 4.365, 18.598], [1.554, 4.248, 23.818], [3.614, 2.278, 16.727], [9.571, 5.998, 22.054], [9.932, 0.348, 16.276], [1.601, 6.184, 19.926], [10.458, 4.631, 13.083], [3.553, 4.926, 15.848], [8.421, 2.882, 17.564], [6.446, 3.794, 13.177], [0.643, 2.293, 14.042], [6.218, 3.75, 16.371], [7.527, 9.194, 11.325], [6.739, 2.494, 19.653], [1.206, 9.29, 16.232], [5.049, 8.282, 12.739], [8.34, 4.463, 13.28], [2.907, 9.129, 17.762], [8.11, 7.7, 19.989], [2.715, 2.654, 15.164], [2.283, 5.587, 14.757], [8.289, 6.074, 18.084], [8.285, 2.379, 14.937], [2.452, 4.124, 13.54], [4.907, 7.862, 14.742], [7.756, 6.353, 16.229]]}, "structure_after_r2SCAN": {"cell_angstrom": [10.5, 10.5, 29.0], "elements": "O O Si O O Si O Si Si O O O Si O O O O O O O O O O Si O O O O O Si Si O Si Si O O O O Si O O O O Si Si O Si Si Si O O Si Si O Si O O O Si O O O Si O Si O O Si O O O Si O O Hf O O O Hf O Hf O O O O O O Hf O O Hf O O O O O Hf O Hf O Hf O Hf O Hf Hf O Hf Hf Hf O Hf O O Hf O O Hf O Hf O Hf O O O O O O O O Hf Hf O Hf O O O O Hf O Hf O O O O Li O O O O O O O U U O U O O Li Li O O O U Li", "tags": "1011100100000111101111000110011001011110001000101000001011010010000110101212212112111221121111211222112222122221212121221122122111121112222112121111111111111111111111", "positions_angstrom": [[6.31, 7.124, 15.495], [4.267, 9.809, 8.739], [2.528, 2.814, 10.526], [1.613, 7.816, 12.142], [1.217, 2.793, 11.504], [1.011, 0.326, 6.691], [6.202, 9.382, 6.818], [7.135, -0.005, 11.939], [4.406, 6.244, 7.16], [1.91, 1.123, 5.59], [3.037, 5.492, 7.551], [6.726, 3.792, 5.13], [10.164, 8.204, 6.579], [1.232, 6.718, 9.839], [0.491, 9.436, 18.166], [4.15, 1.714, 13.861], [8.456, 3.196, 11.574], [7.624, 4.59, 7.549], [2.218, 9.231, 10.201], [6.946, 1.167, 10.822], [3.758, 3.316, 11.436], [2.797, 1.301, 9.95], [8.337, 10.475, 7.809], [10.288, 6.881, 9.12], [7.386, 8.302, 8.857], [2.096, 3.837, 9.327], [6.445, 6.757, 10.891], [5.408, 3.419, 7.412], [9.9, 5.67, 8.114], [4.452, 0.135, 13.691], [7.953, 2.952, 16.274], [10.489, 1.35, 7.397], [3.357, 1.663, 6.117], [2.237, 7.689, 10.65], [8.288, 2.269, 6.477], [3.759, 7.12, 10.673], [3.096, 10.024, 12.924], [4.656, 5.652, 12.7], [7.626, 7.774, 10.348], [9.252, 4.658, 5.627], [2.946, 2.609, 7.398], [0.332, 9.541, 5.966], [4.637, 9.782, 15.096], [2.288, 4.052, 7.726], [7.985, 3.82, 6.158], [8.599, 2.178, 9.113], [7.627, 2.548, 10.342], [4.647, 9.438, 7.198], [2.815, 10.362, 9.236], [0.233, 6.815, 5.944], [1.908, 10.267, 7.916], [6.268, 4.406, 8.402], [8.918, 1.454, 7.715], [4.84, 5.424, 5.794], [5.014, 6.848, 11.679], [10.433, 8.205, 8.193], [8.398, 0.27, 12.89], [6.55, 3.68, 9.814], [7.622, 9.087, 7.472], [9.096, 7.043, 10.254], [4.16, 0.255, 6.344], [5.475, 5.844, 8.369], [0.958, 3.316, 13.0], [4.175, 7.852, 6.95], [10.364, 5.351, 6.582], [8.543, 8.26, 6.419], [1.026, 4.237, 6.725], [1.949, 8.936, 13.236], [0.624, 9.631, 13.899], [4.233, 2.712, 5.2], [5.754, -0.017, 12.752], [5.255, 3.833, 5.816], [5.457, 1.998, 18.052], [6.854, 0.665, 23.658], [9.702, 0.638, 18.285], [6.858, 4.164, 23.668], [1.603, 0.663, 23.659], [5.5, 9.438, 18.116], [2.899, 9.405, 23.29], [2.222, 0.224, 15.948], [7.039, 9.372, 19.551], [9.625, 2.413, 21.899], [5.738, 7.668, 20.017], [0.038, 7.777, 16.28], [2.513, 7.976, 14.473], [9.296, 7.665, 23.711], [6.903, 5.911, 21.707], [1.755, 2.553, 19.468], [8.197, 4.028, 19.48], [6.899, 9.415, 21.701], [4.059, 0.463, 17.391], [0.477, 0.676, 19.988], [0.405, 7.873, 20.066], [0.414, 5.96, 18.171], [6.904, 2.421, 21.705], [3.798, 7.059, 16.509], [9.646, 0.674, 14.31], [1.651, 5.909, 21.707], [2.901, 2.409, 23.292], [6.855, 7.666, 23.66], [4.432, 7.664, 18.398], [0.418, 4.023, 20.007], [8.151, 9.411, 23.285], [4.371, 9.407, 21.899], [0.237, 0.663, 22.185], [8.152, 2.411, 23.289], [2.918, 0.76, 19.036], [8.152, 5.912, 23.292], [2.9, 5.907, 23.294], [0.236, 7.662, 22.186], [4.045, 7.659, 23.717], [1.903, 9.365, 19.638], [4.049, 4.157, 23.719], [9.068, 4.162, 16.151], [5.486, 7.659, 22.189], [8.228, 0.763, 19.754], [4.374, 5.909, 21.906], [4.546, 3.808, 17.176], [1.603, 7.659, 23.662], [0.24, 4.162, 22.189], [5.784, 0.654, 20.125], [9.658, 7.615, 18.495], [9.296, 0.659, 23.71], [9.623, 9.413, 21.893], [5.455, 5.85, 18.16], [4.044, 0.654, 23.712], [1.654, 2.419, 21.705], [8.001, 5.936, 13.69], [0.364, 2.457, 17.972], [3.072, 3.768, 18.605], [6.979, 5.883, 19.521], [5.49, 4.161, 22.193], [3.014, 7.68, 19.73], [4.32, 3.696, 13.351], [8.487, 9.389, 18.116], [4.376, 2.412, 21.905], [1.65, 9.41, 21.703], [9.299, 4.16, 23.712], [5.485, 0.659, 22.187], [5.762, 4.021, 20.025], [9.838, 4.353, 18.212], [1.607, 4.162, 23.667], [3.639, 2.197, 16.456], [9.624, 5.912, 21.903], [10.005, 0.164, 16.186], [1.627, 6.147, 19.788], [10.324, 4.487, 13.132], [4.12, 4.707, 15.339], [8.277, 2.064, 17.61], [6.418, 3.699, 13.418], [0.414, 2.062, 13.882], [6.545, 3.719, 16.422], [7.509, 9.066, 11.288], [6.866, 2.343, 19.532], [1.255, 9.156, 16.169], [5.079, 8.014, 12.854], [8.312, 4.136, 13.462], [2.968, 9.112, 17.672], [8.17, 7.615, 19.879], [2.55, 2.013, 15.0], [2.279, 5.125, 15.169], [8.353, 6.033, 17.983], [8.198, 2.086, 14.901], [2.258, 3.846, 13.794], [4.632, 7.382, 14.779], [7.453, 5.671, 16.353]]}, "run_times": ["melt and quench of 2 cells with the learned potential PET-MAD, 64 runs (166 atoms): 2,204 to 5,526 s each on 4 vCPUs (AMD EPYC, Intel Xeon).", "r²SCAN relaxation, 127 runs (166 atoms): 460 to 5,782 s each on 16 vCPUs (AMD EPYC, Intel Xeon).", "HSE06 single point, 4 runs (166 atoms): 668 to 1,312 s each on 16 vCPUs (AMD EPYC, Intel Xeon)."]}